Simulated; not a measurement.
{"formula": "CaCuSn3", "space_group": "Cmmm", "property": "surface energy and work function", "of": {"face": "(1 3 1)", "termination": "CuSn3, with 2 Ca at 0.50 Å beneath it as cut"}, "method": {"name": "r²SCAN on a slab", "program": "dft", "known_error": "In our r²SCAN tests, work functions were 0.2 eV too low on average and up to 0.7 (37 faces of 16 crystals), and five elements' mean surface energies within 21% of measurement; compounds' are untested."}, "notes": ["The surface stress is rough: in our test on one face of a metal, it went from 0.8 to 1.9 N/m with the mesh and the thickness.", "The cut breaks 12.0 Ca–Sn (3.41 to 3.58 Å), 6.0 Sn–Sn (2.81 to 3.22 Å), 4.8 Ca–Cu (3.50 Å) and 4.8 Cu–Sn (2.60 to 2.61 Å) bonds per nm², for the two new faces together.", "The slab is bare and stoichiometric. A learned potential (PET-OMat) chose its cut and starting positions, from which r²SCAN relaxed it, with its middle held. A reconstruction may have been missed, and no other thickness was tried.", "The values leave out spin–orbit coupling.", "The remaining notes are on the crystal's structure and ground state.", "r²SCAN puts grey tin, the reference for Sn, about 0.1 eV per atom too far below white tin, the metal (against the real difference in Mehl et al., arXiv:2010.07168). So a metal's formation energy can be about 0.1 eV too high for each Sn atom, as our fit to measured intermetallics also finds, with a wide scatter. That changes its energy above the hull only where elemental Sn is a competing phase."], "structure": {"cell": {"a": 4.545, "b": 24.104, "c": 4.56}, "sites": [["Ca", "4i", 0, 0.1696, 0], ["Cu", "4j", 0, 0.3879, 0.5], ["Sn", "4i", 0, 0.4408, 0], ["Sn", "4j", 0, 0.0595, 0.5], ["Sn", "4j", 0, 0.2841, 0.5]], "relaxed_in": "r²SCAN", "starting_structure": "a calculated one from the Alexandria database", "slab": {"atoms": 40, "thickness_A": 12.0, "surface_cell": {"a": 6.44, "b": 13.08, "gamma": 82.9}}}, "values": {"surface_energy_J_per_m2": 0.57, "work_function_eV": 3.98, "tensile_surface_stress_averaged_over_directions_N_per_m": 0.5, "outer_atoms_move_out_from_slab_middle_A": {"Sn": {"least": -0.14, "greatest": -0.01}, "Cu": -0.53}}, "ground_state": {"method": "r²SCAN", "program": "dft", "energy_above_hull_meV_per_atom": 29, "magnetic_order": "none"}, "run_times": {"this_property": ["The learned potential PET-OMat, first guess at the structure, which DFT may not use (10 atoms): 7 s on 4 vCPUs (AMD EPYC).", "The learned potential PET-OMat, screening and relaxations of candidate slabs, 3 runs (at most 112 atoms): from 30 s (1 face) to 5.5 min (14 faces) on 16 vCPUs, summing to 7.5 min.", "r²SCAN relaxation in a fixed cell (40 atoms, 18 k-points, cell with vacuum, 6 steps): 1.9 min on 16 vCPUs (AMD EPYC).", "r²SCAN single point (40 atoms, 45 k-points, cell with vacuum): 5 s on one H100 GPU.", "r²SCAN single point, 2 runs (10 atoms): 76 s (864 k-points) and 2.8 min (990 k-points) on 4 vCPUs (Intel Xeon 6975P-C).", "r²SCAN relaxation in a fixed cell, 3 runs (cell with vacuum): from 38 s (10 atoms, 64 k-points, 4 steps) to 98 s (30 atoms, 24 k-points, 6 steps) on 16 vCPUs (Intel Xeon), summing to 3.6 min.", "r²SCAN single point (10 atoms, 144 k-points, cell with vacuum): 99 s on 4 vCPUs (Intel Xeon).", "r²SCAN single point, 3 runs: from 13 s (10 atoms, 900 k-points) to 3.8 min (30 atoms, 60 k-points, cell with vacuum) on 16 vCPUs, summing to 6.7 min.", "Together these used 5.7 vCPU-hours and 5 s of an H100.", "These runs were for 4 cuts of its faces together."]}}